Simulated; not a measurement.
{"formula": "K2LiRhBr6", "space_group": "P-3m1", "property": "refractive index and optical absorption", "method": {"name": "r²SCAN+rVV10 by independent particles, moved to HSE06's gap, without excitons, local fields, phonons or spin–orbit coupling", "program": "dft", "known_error": "In our tests on 54 crystals with direct gaps over 1.2 eV, it missed the refractive index measured below the gap by 3% on average, while Abbe numbers were about a quarter too high, and absorption near the edge was often only half the measured."}, "notes": ["If this gap lies between the filled and the empty d levels of Rh, excitations within that shell can absorb light far below it.", "The onsets share the error of HSE06's gap. In our tests on 13 compounds of Ru, Rh or Os without moments, to which it gave under 2.3 eV, HSE06's gap was always wider than the measured one, by 0.35 eV on average.", "The remaining notes are on the crystal's structure and ground state.", "In our tests on compounds of Rh, Ir, Pd, Pt or Au with oxygen or a halogen, the gap in r²SCAN+rVV10 was typically 30 to 50% narrower than HSE06's, which may itself be too wide."], "values": {"refractive_index_at_long_wavelengths": 1.95, "electronic_permittivity": 3.78, "refractive_index_at_589_nm": 2.03, "refractive_index_at_589_nm_by_polarisation": {"across c": 2.04, "along c": 2.01}, "birefringence_at_long_wavelengths": 0.022, "birefringence_at_589_nm": 0.035, "abbe_number": 13, "onset_of_direct_absorption_at_1_per_μm_eV": 3.07, "onset_above_band_gap_eV": 0.24, "onset_of_direct_absorption_at_10_per_μm_eV": 3.74, "direct_absorption_at_589_nm_per_μm": 0, "efficiency_of_an_ideal_solar_cell_0.5_μm_thick_by_direct_absorption_percent": 3.8}, "structure": {"cell": {"a": 7.183, "c": 6.324}, "sites": [["K", "2d", "1/3", "2/3", 0.2992], ["Li", "1a", 0, 0, 0], ["Rh", "1b", 0, 0, 0.5], ["Br", "6i", 0.1634, 0.8366, 0.7293]], "relaxed_in": "r²SCAN+rVV10", "starting_structure": "a calculated one, made by putting other elements into a structure from the Materials Project or the Crystallography Open Database and relaxing it with the learned potential PET-OMat"}, "ground_state": {"method": "r²SCAN+rVV10", "program": "dft", "energy_above_hull_meV_per_atom": 6, "magnetic_order": "none"}, "notes_on_the_results": {"notes": ["Every transition is moved up by 1.19 eV, which makes the least direct gap 2.90 eV, as in HSE06. The band gap in HSE06 is 2.84 eV, and without phonons nothing is absorbed between the two.", "The transition across r²SCAN+rVV10's least direct gap, at L, is forbidden or nearly so: its Kane energy 2|p|²/m is under 0.01 eV. The first transition at that point whose mean Kane energy is 1 eV or more lies 1.75 eV higher.", "The polarisations' onsets lie close together: their spread, from where one reaches 1 per μm to where all do, is 0.02 eV.", "Up to 10 eV, the mean ε₂, smoothed by 0.1 eV, has peaks of 5.0 at 4.5 eV and 4.1 at 6.2 eV.", "Sunlight (AM1.5G) offers 2.8 mA/cm² above the band gap of 2.84 eV, of which a film 500 nm thick on a mirror, with no reflection at its front, absorbs 1.7 by direct transitions. With only the radiative loss of a perfect absorber with that gap, a film's efficiency would be 3.8%."]}, "run_times": {"this_property": ["HSE06 single point with band energies (10 atoms, 48 k-points, bands at 1 k-point): 10 s on 16 vCPUs (AMD EPYC).", "r²SCAN+rVV10 single point with independent-particle optics (10 atoms, 80 k-points, 96 bands, k·p interpolation between the k-points): 52 s on 4 vCPUs (Intel Xeon).", "r²SCAN+rVV10 single point with independent-particle optics (10 atoms, 80 k-points, 1 k-point for the optics, 24 empty bands): 29 s on 4 vCPUs (Intel Xeon).", "Together these used 8.1 vCPU-minutes."]}}